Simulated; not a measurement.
{"formula": "VSiP", "space_group": "C2/m", "property": "pair of antisites", "of": {"defect": "Si and V on each other's sites", "charge": 0}, "method": {"name": "r²SCAN supercell, relaxed in a fixed cell", "program": "dft", "known_error": "It wasn't checked against measurement; in our tests larger cells changed it by up to 0.52 eV, and may change it by more where the two atoms aren't neighbours or leave their sites."}, "notes": ["Two nearby atoms of unlike elements, from among Si and V, were exchanged in a supercell of 72 atoms that repeats every 9.3 Å, and all atoms were relaxed in the fixed cell."], "values": {"energy_to_exchange_two_nearby_atoms_eV": 4.36}, "structure": {"cell": {"a": 8.155, "b": 3.113, "c": 6.279, "beta": 112.71}, "sites": [["V", "4i", 0.0017, 0, 0.2633], ["Si", "4i", 0.3391, 0, 0.9248], ["P", "4i", 0.3359, 0, 0.4075]], "relaxed_in": "r²SCAN", "starting_structure": "a calculated one from the Alexandria database"}, "ground_state": {"method": "r²SCAN", "program": "dft", "energy_above_hull_meV_per_atom": 121, "magnetic_order": "none"}, "notes_on_the_results": {"notes": ["The cheapest pair is Si–V (2.55 Å), whose exchange takes 4.36 eV.", "The mean distance to the atoms that were nearest to each site goes from 2.55 to 2.65 Å with V on Si's site (4 V, 4 Si and 2 P, which end at 2.33 to 3.10 Å) and from 2.53 to 2.57 Å with Si on V's site (1 V, 4 Si and 5 P, which end at 2.33 to 2.94 Å). Those atoms are each site's nearest before the swap, and needn't be so afterwards. The distances that shorten by 0.4 Å or more, to under 3.6 Å, are 1 P–V from 3.04 to 2.51 Å and 1 Si–V from 3.11 to 2.64 Å.", "A learned potential (PET-OMat) gave DFT its first guesses, and found no other low minimum by pushing the atoms around this pair, leaving aside any in which it goes back. Also relaxed: Si–V (2.59 Å), 0.17 eV higher; Si–V (2.57 Å), 0.67 eV higher. That comparison is only on the relaxation's coarser k-points."]}, "run_times": {"this_property": ["The learned potential PET-OMat, relaxations of a supercell with an antisite pair (72 atoms, 3 defect positions): 29 s on 16 vCPUs (Intel Xeon).", "r²SCAN relaxation in a fixed cell, 4 runs (72 atoms, 3×3×3 k-mesh): from 48 s (4 steps) to 77 s (7 steps) on 16 vCPUs (AMD EPYC), summing to 4.0 min.", "r²SCAN single point, 8 runs: from 22 s (6 atoms, 2,160 k-points) to 4.3 min (72 atoms, 3×3×3 k-mesh, spin-polarised) on 16 vCPUs, summing to 17 min.", "r²SCAN single point (6 atoms, 324 k-points): 5 s on 4 vCPUs (AMD EPYC).", "Together these used 5.7 vCPU-hours.", "Its runs, timed or not, include those on the perfect crystal."]}}